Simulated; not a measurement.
{"layers_of": "RuCp", "formula": "RuC5H5", "series": "Only the coverage changes.", "abbreviations": {"Cp": "cyclopentadienyl, C5H5"}, "face": "Ru(0001)", "about": "Part of a network of reactions for the thermal atomic layer deposition of Ru on itself. The slab was cut from the crystal at rev-vdW-DF2's lattice (a = 2.711, c = 4.276 Å), and is 6.4 Å thick, with its lowest 50% of atoms held. In rev-vdW-DF2's tests of this slab with Cl, CO and an adatom, a finer k-mesh than the energies' moved an energy of adsorption by up to 0.01 eV (0.5%), a wider cell (where the site was the same) by 0.01 eV (0.6%), and more held layers by 0.07 eV (3.3%), where the percentages are of those energies' mean size.", "method": "Plane-wave PAW DFT in our DFT code. rev-vdW-DF2 made the structures and vibrations, from starts that learned potentials proposed, and r²SCAN+rVV10, optB88-vdW and RPBE are single points on those structures. optB88-vdW is close kin to rev-vdW-DF2, so their agreement shows little. RPBE has no dispersion, so it binds large fragments too weakly, to the slab and to each other. A star marks what is adsorbed. Energies are electronic, with no zero-point energy unless they say so. PET-MAD ran with D3 dispersion. The slab is Ru64, with its lowest 32 atoms held, in a cell of 1.02 nm² by 25 Å, with a dipole correction. Its k-mesh is 2×2 shifted for structures and 3×3 shifted for energies, which are extrapolated from a Gaussian smearing of 0.2 eV. Each energy had a search for lower electronic states. rev-vdW-DF2's also tested for a magnet, and the other methods have spin only where it found one. Each layer is the lowest that was found with every copy whole and touching the slab, and with no atom of the slab over about 1.8 Å from its site. It has to repeat with the cell, so an order that doesn't fit is missed. Copies may not come within bonding distance, of about 1.25 single bonds, except by metal, Si or B atoms, or as bare P. Nothing here tests a layer against breaking up, or against a compound of the film. The cell holds only a few copies, and some counts can't pack evenly in it. So where the binding jumps, and by how much, depends on the cell as well as on the ligand. ", "known_errors": ["Against 9 binding energies of H, O and small molecules on Ru, Rh and Ir, derived from measurements, the mean absolute error was 0.33 eV (29% of the mean size) in rev-vdW-DF2, 0.49 (43%) in r²SCAN+rVV10, 0.33 (29%) in optB88-vdW and 0.29 (25%) in RPBE. In rev-vdW-DF2, all of them were too strong. RPBE's error is mostly that of NH₃ and two alkanes, which it binds too weakly or not at all. In rev-vdW-DF2, 7 differences between them of over 0.2 eV (0.61 on average) were 25% off, and 100% had the right sign. So rev-vdW-DF2 missed our pass mark (0.2 eV and 25%, with differences under 50% off and 85% right in sign). Trends between faces are barely tested. No measured case had a halogen, a precursor or a large ligand, or was on Mo or a compound.", "Against the 7 densest layers seen in vacuum on Ru and Rh, the mean absolute error was 0.10 of a layer (17% of the mean size) in rev-vdW-DF2, 0.14 (23%) in r²SCAN+rVV10, 0.10 (17%) in optB88-vdW and 0.08 (14%) in RPBE. Ours end where one more molecule binds by under 30 kT, partly at assumed temperatures, and Cl's and Br's were 56% and 31% too dense in rev-vdW-DF2, though slow sticking may limit the measured ones. Against 2 measured falls of binding with coverage on Ru, the mean absolute error was 0.18 eV (41% of the mean size) in rev-vdW-DF2, 0.15 (34%) in r²SCAN+rVV10, 0.18 (40%) in optB88-vdW and 0.07 (16%) in RPBE. So rev-vdW-DF2 met our pass mark (20% in the layers, and 0.2 eV and 50% in the falls). No measured case was of a large ligand, or on Mo or a compound.", "For 42 random fragments and faces, a search twice as long from another seed differed by 0.010 eV a copy on average over 216 counts (4% of their mean change with coverage), and 0.24 at worst, where no atom of the slab had moved by over 0.8 Å. Where one had, it was 0.037 eV a copy on average over 69 counts (11% of their mean change with coverage), and 0.23 at worst.", "In 54 random cases with no spin in the narrower cells, VASP's r²SCAN+rVV10 gave the changes in a copy's mean energy with coverage within 0.011 eV of this program's on average (2.4% of their mean size), and 0.05 eV at worst."], "search": "At each count the learned potential PET-MAD began 64 to 96 relaxations, of ordered and random arrangements and of changes to the lowest. Another learned potential also ranked the lowest, with short anneals. DFT relaxed up to 4 of each count, and a lower one may exist.", "reaction": "Ru(solid) + 5 CH4(g) → Ru(Cp)* + 7.5 H2(g)", "how_to_read": "A further copy's energy is the mean for those added since the row before. Structures have z from the clean slab's highest atom, and leave out H. Distances between copies leave out H.", "clean_face_in_rev-vdW-DF2": {"sides_Å": [[10.84, 0.0], [-5.42, 9.39]], "repeats_of_its_smallest_cell": 16, "work_function_eV": 5.3, "highest_atoms_Å": "Ru 0.01 1.56 -2.06; Ru -1.35 3.91 -2.06; Ru -2.70 6.26 -2.06; Ru -4.06 8.60 -2.06; Ru 2.72 1.56 -2.06; Ru 1.36 3.91 -2.06; Ru 0.01 6.26 -2.06; Ru -1.35 8.60 -2.06; Ru 5.43 1.56 -2.06; Ru 4.07 3.91 -2.06; Ru 2.72 6.26 -2.06; Ru 1.36 8.60 -2.06; Ru 8.14 1.56 -2.06; Ru 6.78 3.91 -2.06; Ru 5.43 6.26 -2.06; Ru 4.07 8.60 -2.06; Ru 1.36 0.78 0.00; Ru 0.00 3.13 0.00; Ru -1.35 5.48 0.00; Ru -2.71 7.82 0.00; Ru 4.07 0.78 0.00; Ru 2.71 3.13 0.00; Ru 1.36 5.48 0.00; Ru 0.00 7.82 0.00; Ru 6.78 0.78 0.00; Ru 5.42 3.13 0.00; Ru 4.07 5.48 0.00; Ru 2.71 7.82 0.00; Ru 9.49 0.78 0.00; Ru 8.13 3.13 0.00; Ru 6.78 5.48 0.00; Ru 5.42 7.82 0.00"}, "layers": [{"copies": 1, "per_nm²": 1.0, "each_further_copy_eV": {"rev-vdW-DF2": 4.95, "r²SCAN+rVV10": 5.45, "optB88-vdW": 4.89, "RPBE": 6.16, "range": "1.27 eV, 24% of their mean size (0.56 eV without RPBE)", "signs": "agree"}, "in_rev-vdW-DF2": {"copies_by_their_bonds": {"Ru to 3 Ru": 1}, "bonds_to_the_slab_Å": {"Ru–Ru": "2.44 to 2.46"}, "mean_bader_charge_e": 0.11, "work_function_eV": 4.47, "largest_move_of_a_slab_atom_Å": 0.16, "structure_Å": "Ru -0.01 1.57 1.80; C 1.11 2.12 3.71; C -0.16 2.78 3.72; C -1.18 1.77 3.75; C -0.54 0.50 3.74; C 0.87 0.71 3.70"}}, {"copies": 2, "per_nm²": 2.0, "each_further_copy_eV": {"rev-vdW-DF2": 5.1, "r²SCAN+rVV10": 5.65, "optB88-vdW": 5.05, "RPBE": 6.64, "range": "1.59 eV, 28% of their mean size (0.60 eV without RPBE)", "signs": "agree"}, "mean_of_all_copies_eV": {"rev-vdW-DF2": 5.02, "r²SCAN+rVV10": 5.55, "optB88-vdW": 4.97, "RPBE": 6.4}, "in_rev-vdW-DF2": {"copies_by_their_bonds": {"Ru to 3 Ru": 2}, "bonds_to_the_slab_Å": {"Ru–Ru": "2.46 to 2.78"}, "to_the_nearest_other_copy_Å": "2.70", "contacts_of_bonding_length_between_copies": {"Ru–Ru": 1}, "mean_bader_charge_e": 0.08, "work_function_eV": 3.84, "largest_move_of_a_slab_atom_Å": 0.1, "structure_Å": "Ru -3.01 4.92 2.18; C -1.58 5.44 3.81; C -2.80 5.00 4.41; C -3.03 3.65 4.00; C -1.92 3.24 3.19; C -1.02 4.33 3.09; Ru 5.49 6.24 2.00; C 4.80 7.96 3.32; C 3.62 7.24 2.96; C 3.77 5.89 3.43; C 5.00 5.81 4.16; C 5.64 7.09 4.09"}}, {"copies": 3, "per_nm²": 2.9, "each_further_copy_eV": {"rev-vdW-DF2": 5.02, "r²SCAN+rVV10": 5.54, "optB88-vdW": 4.89, "RPBE": 6.65, "range": "1.76 eV, 32% of their mean size (0.65 eV without RPBE)", "signs": "agree"}, "mean_of_all_copies_eV": {"rev-vdW-DF2": 5.02, "r²SCAN+rVV10": 5.55, "optB88-vdW": 4.94, "RPBE": 6.48}, "in_rev-vdW-DF2": {"copies_by_their_bonds": {"Ru to 3 Ru": 3}, "bonds_to_the_slab_Å": {"Ru–Ru": "2.43 to 2.85"}, "to_the_nearest_other_copy_Å": "2.69 to 3.63", "contacts_of_bonding_length_between_copies": {"Ru–Ru": 1}, "mean_bader_charge_e": 0.01, "work_function_eV": 3.8, "largest_move_of_a_slab_atom_Å": 0.15, "structure_Å": "Ru -2.96 5.02 2.19; C -1.53 5.61 3.80; C -2.75 5.17 4.41; C -2.96 3.80 4.04; C -1.84 3.38 3.24; C -0.95 4.49 3.11; Ru 2.63 1.63 1.84; C 2.78 0.17 3.59; C 4.04 0.83 3.44; C 3.84 2.23 3.69; C 2.46 2.43 3.96; C 1.80 1.15 3.90; Ru 5.50 6.26 2.03; C 4.67 7.96 3.30; C 3.55 7.17 2.90; C 3.75 5.84 3.38; C 4.95 5.83 4.17; C 5.52 7.14 4.11"}}, {"copies": 4, "per_nm²": 3.9, "each_further_copy_eV": {"rev-vdW-DF2": 5.45, "r²SCAN+rVV10": 6.0, "optB88-vdW": 5.34, "RPBE": 7.72, "range": "2.38 eV, 39% of their mean size (0.66 eV without RPBE)", "signs": "agree"}, "mean_of_all_copies_eV": {"rev-vdW-DF2": 5.13, "r²SCAN+rVV10": 5.66, "optB88-vdW": 5.04, "RPBE": 6.79}, "in_rev-vdW-DF2": {"copies_by_their_bonds": {"Ru to 3 Ru": 4}, "bonds_to_the_slab_Å": {"Ru–Ru": "2.50 to 2.94"}, "to_the_nearest_other_copy_Å": "2.63 to 2.64", "contacts_of_bonding_length_between_copies": {"Ru–Ru": 2}, "mean_bader_charge_e": -0.01, "work_function_eV": 3.62, "largest_move_of_a_slab_atom_Å": 0.14, "structure_Å": "Ru 5.48 6.32 2.05; C 3.37 6.64 2.95; C 3.86 5.32 3.22; C 4.99 5.45 4.08; C 5.23 6.83 4.29; C 4.24 7.57 3.58; Ru -2.78 5.80 2.16; C -1.25 6.99 3.24; C -2.39 6.84 4.10; C -2.56 5.45 4.36; C -1.51 4.74 3.67; C -0.68 5.70 3.03; Ru 5.36 1.06 2.18; C 5.67 0.52 4.33; C 6.76 -0.01 3.57; C 7.48 1.09 3.01; C 6.78 2.29 3.36; C 5.69 1.94 4.22; Ru 2.78 1.61 2.07; C 0.65 1.76 2.97; C 1.32 0.56 3.38; C 2.42 0.94 4.21; C 2.47 2.37 4.24; C 1.39 2.87 3.46"}}], "denser_layers": "With 5 copies PET-MAD's relaxations left no such layer: two copies came within bonding distance (17 starts); a copy rose out of contact with the slab (14 starts); a copy broke up (1 start). DFT didn't try that count. So the last row is where the search ended, and a real layer may saturate before or after it.", "whether_the_methods_agree_on_further_copies": {"margin_eV": 0.05, "on_each_member's_sign": {"agree": 4, "disagree": 0}, "on_each_pair's_order": {"agree": 4, "disagree": 0, "too_close_to_tell": 2}}, "run_times": ["a search for a fragment's layers with the learned potential PET-MAD (130 atoms): 2,203 s on 16 vCPUs (AMD EPYC).", "anneals by molecular dynamics, and relaxations with a learned potential, and not DFT, 4 runs (75 to 108 atoms): 115 to 129 s each on one shared H100.", "relaxations with a learned potential, and not DFT, 4 runs (75 to 108 atoms): 1 to 2 s each on one shared H100.", "rev-vdW-DF2 relaxation of a slab in our DFT code, 16 runs (64 to 108 atoms): 29 to 667 s each on 16 vCPUs (AMD EPYC, Intel Xeon).", "rev-vdW-DF2 single point on a slab in our DFT code, with a search for lower electronic states, 6 runs (64 to 108 atoms): 18 to 507 s each on 16 vCPUs (AMD EPYC).", "r²SCAN+rVV10 single point on a slab in our DFT code, with a search for lower electronic states, 5 runs (64 to 108 atoms): 115 to 223 s each on 16 vCPUs (AMD EPYC).", "optB88-vdW single point on a slab in our DFT code, with a search for lower electronic states, 5 runs (64 to 108 atoms): 35 to 89 s each on 16 vCPUs (AMD EPYC).", "RPBE single point on a slab in our DFT code, with a search for lower electronic states, 5 runs (64 to 108 atoms): 31 to 68 s each on 16 vCPUs (AMD EPYC)."]}